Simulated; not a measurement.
{"formula": "CrB6H16", "space_group": "P-1", "property": "Bader charges", "method": {"name": "r²SCAN+rVV10, with Bader's analysis of the density", "program": "our DFT code", "known_error": "In our tests on over 100 crystals, our DFT code's and VASP's mean charges of an element differed by 0.01 e in the median, and by about 0.3 e at most, in perchlorates, where our DFT code's match a calculation with all the electrons."}, "notes": ["Sites are numbered by element in the order of the structure's list, and are given only where an element's atoms differ by 0.05 e or more.", "A Bader charge is not an oxidation state: in a salt it's usually smaller, and in an alloy it also counts how the atoms share the space.", "Our own script averages the atoms' charges, and gives any maximum of the density on a bond between two like atoms of a non-metal or metalloid to those atoms.", "The remaining notes are on the crystal's structure and ground state.", "Without a U, the gap in r²SCAN+rVV10 of a compound with moments on an open d shell can be several times too narrow.", "r²SCAN+rVV10 can choose the wrong magnetic order, or give one to a crystal that really has none."], "caution": "The crystal's structure or ground state is in some doubt; see the notes after the results.", "structure": {"cell": {"a": 4.301, "b": 5.537, "c": 8.679, "alpha": 103.4, "beta": 93.01, "gamma": 111.3}, "sites": [["Cr", "1a", 0, 0, 0], ["B", "2i", 0.1079, 0.8234, 0.6235], ["B", "2i", 0.2733, 0.7943, 0.8112], ["B", "2i", 0.3224, 0.1126, 0.7932], ["H", "2i", 0.078, 0.7007, 0.9036], ["H", "2i", 0.124, 0.6082, 0.6859], ["H", "2i", 0.1923, 0.2513, 0.4047], ["H", "2i", 0.1507, 0.2232, 0.872], ["H", "2i", 0.2003, 0.1072, 0.6565], ["H", "2i", 0.2579, 0.7937, 0.5133], ["H", "2i", 0.3913, 0.7322, 0.1872], ["H", "2i", 0.5324, 0.7627, 0.8387]], "relaxed_in": "r²SCAN+rVV10", "starting_structure": "a measured one from the Crystallography Open Database"}, "values": {"mean_charges_e": {"Cr": 1.3, "B": 1.38, "H": -0.6}, "charges_of_unlike_sites_e": {"B1": 1.75, "B2": 1.16, "B3": 1.24}, "mean_basin_volumes_Å3": {"Cr": 11.9, "B": 4.5, "H": 9.1}}, "ground_state": {"method": "r²SCAN+rVV10", "program": "our DFT code", "energy_above_hull_meV_per_atom": 37, "magnetic_order": "ferromagnetic", "kind_of_order_is_decided_in_this_method": false}, "notes_on_the_results": {"notes": ["The remaining notes are on the crystal's structure and ground state.", "Its volume ends 7% smaller than in the measured structure from which it began. The calculation leaves out thermal and zero-point expansion.", "The magnetic order is undecided, since the lowest states are too close to rank with confidence."]}, "run_times": {"this_property": ["Our DFT code, r²SCAN+rVV10 single point with Bader charges (23 atoms, 252 k-points, spin-polarised): 59 s on 16 vCPUs (AMD EPYC)."]}}